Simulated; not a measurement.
{"formula": "Mn(OH)Cl", "space_group": "Pnma", "property": "altermagnetism and spin splitting", "method": {"name": "r²SCAN+U+rVV10 (U = 1.7 eV on Mn)", "program": "dft", "known_error": "Its classing of a given order agreed with a second analysis for all 137 antiferromagnets in our tests, so it is as sure as the calculated order and structure."}, "notes": ["These values belong to the calculated collinear order, which may well not be the real one, and another order would have others.", "In the calculated order, spins are opposed in half of the Mn–Mn pairs at 3.23 Å and in all at 3.51 Å. The real crystal's pattern can be another.", "The remaining notes are on the crystal's structure and ground state.", "In our tests on oxides of divalent Mn or Ni, the gap in r²SCAN with a U was mostly too narrow, by up to 1.8 eV.", "r²SCAN+U+rVV10 can choose the wrong magnetic order, or give one to a crystal that really has none."], "structure": {"cell": {"a": 6.005, "b": 3.514, "c": 10.655}, "sites": [["Mn", "4c", 0.2246, 0.25, 0.0139], ["O", "4c", 0.4173, 0.25, 0.5929], ["H", "4c", 0.4296, 0.25, 0.6834], ["Cl", "4c", 0.0863, 0.25, 0.3616]], "relaxed_in": "r²SCAN+U+rVV10 (U = 1.7 eV on Mn)", "starting_structure": "a calculated one from the Open Quantum Materials Database"}, "values": {"is_altermagnet": false, "largest_spin_moment_within_a_sphere_μB": 4.2, "best_other_order_less_best_altermagnet_meV_per_magnetic_atom": -2.2}, "ground_state": {"method": "r²SCAN+U+rVV10", "program": "dft", "energy_above_hull_meV_per_atom": 0, "magnetic_order": "antiferromagnetic"}, "notes_on_the_results": {"notes": ["It isn't an altermagnet, since a translation takes one spin's atoms to the other's, which makes the two spins' bands the same at every k-point. Of the orders that were searched, the best altermagnet lies 2.2 meV per Mn higher. That compares the best order of each sort on the structure and k-points of the search's rougher runs, and so leaves out what each gains by relaxing."]}}